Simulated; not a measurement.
{"material": "Si₀.₄₃₇₅Ge₀.₅₆₂₅/Si on Si₀.₂₅Ge₀.₇₅(110)", "family": "junctions of silicon, germanium and tin", "design": {"substrate": "Si0.25Ge0.75", "face": "110", "first": "Si0.4375Ge0.5625", "second": "Si"}, "junction": "Si₀.₄₃₇₅Ge₀.₅₆₂₅/Si on Si₀.₂₅Ge₀.₇₅(110)", "substrate": "Si0.25Ge0.75", "face": "110", "method": "VASP. Each layer is strained to the substrate's lattice and relaxed in r²SCAN+rVV10. Its band edges are HSE06's, plus the shift that spin–orbit coupling gives the valence edge in r²SCAN. A superlattice of the two, relaxed in r²SCAN, lines them up. An alloy's conduction edge is the centre of its lowest unfolded valley. Its valence edge comes from the centre of its cell's three top levels, split again by the standard three-band formula, with its parents' calculated splitting under this strain and the cell's own strength of spin–orbit coupling.", "check_against_measurements": {"summary": "Against 19 measured junctions on (001), the barrier for holes missed by 0.10 eV on average, which passed narrowly. Most were measured by only one laboratory each, 17 have pure silicon as one side, and only three differ in tin, by up to 10%. The four barriers for electrons all join silicon to alloys with at most 35% germanium, so those in germanium-rich or tin alloys are unchecked, as are junctions of germanium with its tin alloys, the (110) face and the gaps.", "properties": {"barrier for holes": {"bar": "met", "least_change_taken_as_resolved": "0.2 eV"}, "barrier for electrons": {"bar": "missed, with only four measured junctions against the six needed, though those were 0.05 eV off on average", "least_change_taken_as_resolved": "0.2 eV"}}}, "limits": "The atoms are at rest and the interfaces abrupt. Each layer is taken as coherent and uniform, whether or not it could be grown so. This method's gaps are mostly too small, by up to about 0.3 eV in cubic III–V compounds, 0.5 in cubic II–VI ones and 0.9 in ZnO, so it can close a narrow gap that is really open. Against the centre of the top levels in cells of 256 atoms, in r²SCAN without spin–orbit coupling, an alloy's valence edge was mostly within 0.04 eV, but up to 0.12 too low in alloys of very unlike anions, whose highest, partly localised level lay up to 0.18 above it. The small cell also mixes the valleys, so the conduction edge can lie 0.3 eV above the cell's lowest level, and is then uncertain by about 0.1.", "definition": "A barrier is the step in energy that a carrier meets in passing from the first layer into the second, as the mean of the superlattice's two interfaces. For electrons it is the second layer's conduction edge less the first's, and for holes the first layer's valence edge less the second's.", "barriers_eV": {"HSE06": {"electrons": -0.348, "holes": 0.26}, "HSE06 with spin–orbit coupling": {"electrons": -0.348, "holes": 0.3}}, "alignment_as_calculated": "of type II, with electrons in the second layer and holes in the first, whose edges lie 0.61 eV apart", "first_layer": {"material": "Si0.4375Ge0.5625", "cell": "one special quasirandom structure of 32 atoms", "unstrained_a_by_Vegards_law_A": 5.555, "mean_strain_in_plane_percent": 0.74, "strain_along_growth_axis_percent": -0.53, "mean_tensile_stress_in_plane_GPa": 1.7, "mean_bond_lengths_A": {"Ge–Ge": 2.45, "Si–Ge": 2.407, "Si–Si": 2.37}, "band_gap_eV": {"HSE06": 0.999, "HSE06 with spin–orbit coupling": 0.958}, "HSE06_valleys_above_conduction_edge_eV": {"Δ": [0.0, 0.0, 0.02], "X": [0.13, 0.13, 0.1], "L": [0.22, 0.23, 0.37, 0.34], "Γ": [1.11]}, "splitting_of_top_two_valence_bands_from_its_parents_under_this_strain_eV": 0.067, "small_cells_own_highest_level_above_the_valence_edge_eV": 0.02, "structure_before_relaxing": {"cell_A": [[7.914, 0.0, 0.0], [0.0, 11.192, 0.0], [0.0, 0.0, 7.821]], "symbols": ["Si", "Ge", "Ge", "Si", "Ge", "Si", "Ge", "Si", "Si", "Si", "Ge", "Si", "Ge", "Si", "Ge", "Ge", "Ge", "Ge", "Si", "Si", "Ge", "Ge", "Si", "Ge", "Ge", "Ge", "Si", "Ge", "Ge", "Si", "Si", "Ge"], "positions_A": [[0.0, 0.0, 0.978], [0.0, 1.399, 2.933], [1.978, 2.798, 2.933], [1.978, 4.197, 0.978], [0.0, 0.0, 4.888], [0.0, 1.399, 6.844], [1.978, 2.798, 6.844], [1.978, 4.197, 4.888], [0.0, 5.596, 0.978], [0.0, 6.995, 2.933], [1.978, 8.394, 2.933], [1.978, 9.793, 0.978], [0.0, 5.596, 4.888], [0.0, 6.995, 6.844], [1.978, 8.394, 6.844], [1.978, 9.793, 4.888], [3.957, 0.0, 0.978], [3.957, 1.399, 2.933], [5.935, 2.798, 2.933], [5.935, 4.197, 0.978], [3.957, 0.0, 4.888], [3.957, 1.399, 6.844], [5.935, 2.798, 6.844], [5.935, 4.197, 4.888], [3.957, 5.596, 0.978], [3.957, 6.995, 2.933], [5.935, 8.394, 2.933], [5.935, 9.793, 0.978], [3.957, 5.596, 4.888], [3.957, 6.995, 6.844], [5.935, 8.394, 6.844], [5.935, 9.793, 4.888]]}, "structure_after_relaxing": {"cell_A": [[7.914, 0.0, 0.0], [0.0, 11.192, 0.0], [0.0, 0.0, 7.814]], "symbols": ["Si", "Ge", "Ge", "Si", "Ge", "Si", "Ge", "Si", "Si", "Si", "Ge", "Si", "Ge", "Si", "Ge", "Ge", "Ge", "Ge", "Si", "Si", "Ge", "Ge", "Si", "Ge", "Ge", "Ge", "Si", "Ge", "Ge", "Si", "Si", "Ge"], "positions_A": [[0.013, -0.004, 0.947], [-0.023, 1.409, 2.896], [1.969, 2.851, 2.923], [1.947, 4.245, 0.969], [-0.017, 0.023, 4.915], [-0.022, 1.408, 6.871], [1.94, 2.822, 6.846], [1.965, 4.22, 4.892], [-0.013, 5.593, 0.976], [-0.022, 6.983, 2.898], [1.939, 8.393, 2.892], [1.945, 9.819, 0.967], [0.015, 5.62, 4.884], [-0.023, 6.981, 6.869], [1.97, 8.362, 6.876], [1.967, 9.794, 4.892], [3.941, -0.033, 0.976], [3.98, 1.438, 2.916], [5.945, 2.82, 2.894], [5.97, 4.192, 0.97], [3.975, -0.003, 4.884], [3.981, 1.437, 6.851], [5.973, 2.793, 6.876], [5.949, 4.163, 4.891], [3.972, 5.562, 0.946], [3.979, 7.009, 2.917], [5.972, 8.362, 2.92], [5.969, 9.764, 0.968], [3.941, 5.592, 4.914], [3.978, 7.006, 6.851], [5.942, 8.334, 6.846], [5.949, 9.733, 4.891]]}}, "second_layer": {"material": "Si", "cell": "four atoms", "unstrained_a_by_Vegards_law_A": 5.432, "mean_strain_in_plane_percent": 3.02, "strain_along_growth_axis_percent": -1.27, "mean_tensile_stress_in_plane_GPa": 6.3, "mean_bond_lengths_A": {"Si–Si": 2.39}, "band_gap_eV": {"HSE06": 0.91, "HSE06 with spin–orbit coupling": 0.909}, "HSE06_valleys_above_conduction_edge_eV": {"Δ": [-0.0, -0.0, 0.07], "X": [0.16, 0.16, 0.03], "L": [0.67, 0.67, 1.06, 1.06], "Γ": [1.86]}, "r2SCAN_splitting_of_top_two_valence_bands_eV": 0.353, "structure_before_relaxing": {"cell_A": [[3.957, 0.0, 0.0], [0.0, 5.596, 0.0], [0.0, 0.0, 3.773]], "symbols": ["Si", "Si", "Si", "Si"], "positions_A": [[0.0, 0.0, 0.943], [0.0, 1.399, 2.83], [1.978, 2.798, 2.83], [1.978, 4.197, 0.943]]}, "structure_after_relaxing": {"cell_A": [[3.957, 0.0, 0.0], [0.0, 5.596, 0.0], [0.0, 0.0, 3.792]], "symbols": ["Si", "Si", "Si", "Si"], "positions_A": [[0.0, -0.013, 0.948], [-0.0, 1.412, 2.844], [1.978, 2.785, 2.844], [1.978, 4.21, 0.948]]}}, "superlattice_before_relaxing": {"cell_A": [[7.914, 0.0, 0.0], [0.0, 11.192, 0.0], [0.0, 0.0, 30.798]], "symbols": ["Si", "Ge", "Ge", "Si", "Ge", "Si", "Ge", "Si", "Si", "Si", "Ge", "Si", "Ge", "Si", "Ge", "Ge", "Ge", "Ge", "Si", "Si", "Ge", "Ge", "Si", "Ge", "Ge", "Ge", "Si", "Ge", "Ge", "Si", "Si", "Ge", "Si", "Ge", "Ge", "Si", "Ge", "Si", "Ge", "Si", "Si", "Si", "Ge", "Si", "Ge", "Si", "Ge", "Ge", "Ge", "Ge", "Si", "Si", "Ge", "Ge", "Si", "Ge", "Ge", "Ge", "Si", "Ge", "Ge", "Si", "Si", "Ge", "Si", "Si", "Si", "Si", "Si", "Si", "Si", "Si", "Si", "Si", "Si", "Si", "Si", "Si", "Si", "Si", "Si", "Si", "Si", "Si", "Si", "Si", "Si", "Si", "Si", "Si", "Si", "Si", "Si", "Si", "Si", "Si", "Si", "Si", "Si", "Si", "Si", "Si", "Si", "Si", "Si", "Si", "Si", "Si", "Si", "Si", "Si", "Si", "Si", "Si", "Si", "Si", "Si", "Si", "Si", "Si", "Si", "Si", "Si", "Si", "Si", "Si", "Si", "Si"], "positions_A": [[0.013, 11.188, 0.947], [7.891, 1.409, 2.896], [1.969, 2.851, 2.923], [1.947, 4.245, 0.969], [7.897, 0.023, 4.915], [7.892, 1.408, 6.871], [1.94, 2.822, 6.846], [1.965, 4.22, 4.892], [7.901, 5.593, 0.976], [7.892, 6.983, 2.898], [1.939, 8.393, 2.892], [1.945, 9.819, 0.967], [0.015, 5.62, 4.884], [7.891, 6.981, 6.869], [1.97, 8.362, 6.876], [1.967, 9.794, 4.892], [3.941, 11.159, 0.976], [3.98, 1.438, 2.916], [5.945, 2.82, 2.894], [5.97, 4.192, 0.97], [3.975, 11.189, 4.884], [3.981, 1.437, 6.851], [5.973, 2.793, 6.876], [5.949, 4.163, 4.891], [3.972, 5.562, 0.946], [3.979, 7.009, 2.917], [5.972, 8.362, 2.92], [5.969, 9.764, 0.968], [3.941, 5.592, 4.914], [3.978, 7.006, 6.851], [5.942, 8.334, 6.846], [5.949, 9.733, 4.891], [0.013, 11.188, 8.762], [7.891, 1.409, 10.711], [1.969, 2.851, 10.737], [1.947, 4.245, 8.783], [7.897, 0.023, 12.729], [7.892, 1.408, 14.685], [1.94, 2.822, 14.66], [1.965, 4.22, 12.707], [7.901, 5.593, 8.79], [7.892, 6.983, 10.712], [1.939, 8.393, 10.706], [1.945, 9.819, 8.781], [0.015, 5.62, 12.698], [7.891, 6.981, 14.683], [1.97, 8.362, 14.69], [1.967, 9.794, 12.706], [3.941, 11.159, 8.79], [3.98, 1.438, 10.73], [5.945, 2.82, 10.708], [5.97, 4.192, 8.784], [3.975, 11.189, 12.698], [3.981, 1.437, 14.665], [5.973, 2.793, 14.69], [5.949, 4.163, 12.705], [3.972, 5.562, 8.76], [3.979, 7.009, 10.731], [5.972, 8.362, 10.734], [5.969, 9.764, 8.782], [3.941, 5.592, 12.728], [3.978, 7.006, 14.665], [5.942, 8.334, 14.661], [5.949, 9.733, 12.705], [0.0, 11.179, 16.576], [0.0, 1.412, 18.472], [1.978, 2.785, 18.472], [1.978, 4.21, 16.576], [0.0, 11.179, 20.369], [0.0, 1.412, 22.265], [1.978, 2.785, 22.265], [1.978, 4.21, 20.369], [0.0, 11.179, 24.161], [0.0, 1.412, 26.057], [1.978, 2.785, 26.057], [1.978, 4.21, 24.161], [0.0, 11.179, 27.953], [0.0, 1.412, 29.85], [1.978, 2.785, 29.85], [1.978, 4.21, 27.953], [0.0, 5.583, 16.576], [0.0, 7.008, 18.472], [1.978, 8.381, 18.472], [1.978, 9.806, 16.576], [0.0, 5.583, 20.369], [0.0, 7.008, 22.265], [1.978, 8.381, 22.265], [1.978, 9.806, 20.369], [0.0, 5.583, 24.161], [0.0, 7.008, 26.057], [1.978, 8.381, 26.057], [1.978, 9.806, 24.161], [0.0, 5.583, 27.953], [0.0, 7.008, 29.85], [1.978, 8.381, 29.85], [1.978, 9.806, 27.953], [3.957, 11.179, 16.576], [3.957, 1.412, 18.472], [5.935, 2.785, 18.472], [5.935, 4.21, 16.576], [3.957, 11.179, 20.369], [3.957, 1.412, 22.265], [5.935, 2.785, 22.265], [5.935, 4.21, 20.369], [3.957, 11.179, 24.161], [3.957, 1.412, 26.057], [5.935, 2.785, 26.057], [5.935, 4.21, 24.161], [3.957, 11.179, 27.953], [3.957, 1.412, 29.85], [5.935, 2.785, 29.85], [5.935, 4.21, 27.953], [3.957, 5.583, 16.576], [3.957, 7.008, 18.472], [5.935, 8.381, 18.472], [5.935, 9.806, 16.576], [3.957, 5.583, 20.369], [3.957, 7.008, 22.265], [5.935, 8.381, 22.265], [5.935, 9.806, 20.369], [3.957, 5.583, 24.161], [3.957, 7.008, 26.057], [5.935, 8.381, 26.057], [5.935, 9.806, 24.161], [3.957, 5.583, 27.953], [3.957, 7.008, 29.85], [5.935, 8.381, 29.85], [5.935, 9.806, 27.953]]}, "superlattice_after_relaxing": {"cell_A": [[7.914, 0.0, 0.0], [0.0, 11.192, 0.0], [0.0, 0.0, 30.798]], "symbols": ["Si", "Ge", "Ge", "Si", "Ge", "Si", "Ge", "Si", "Si", "Si", "Ge", "Si", "Ge", "Si", "Ge", "Ge", "Ge", "Ge", "Si", "Si", "Ge", "Ge", "Si", "Ge", "Ge", "Ge", "Si", "Ge", "Ge", "Si", "Si", "Ge", "Si", "Ge", "Ge", "Si", "Ge", "Si", "Ge", "Si", "Si", "Si", "Ge", "Si", "Ge", "Si", "Ge", "Ge", "Ge", "Ge", "Si", "Si", "Ge", "Ge", "Si", "Ge", "Ge", "Ge", "Si", "Ge", "Ge", "Si", "Si", "Ge", "Si", "Si", "Si", "Si", "Si", "Si", "Si", "Si", "Si", "Si", "Si", "Si", "Si", "Si", "Si", "Si", "Si", "Si", "Si", "Si", "Si", "Si", "Si", "Si", "Si", "Si", "Si", "Si", "Si", "Si", "Si", "Si", "Si", "Si", "Si", "Si", "Si", "Si", "Si", "Si", "Si", "Si", "Si", "Si", "Si", "Si", "Si", "Si", "Si", "Si", "Si", "Si", "Si", "Si", "Si", "Si", "Si", "Si", "Si", "Si", "Si", "Si", "Si", "Si"], "positions_A": [[0.02, 11.189, 0.938], [7.893, 1.406, 2.89], [1.969, 2.853, 2.92], [1.949, 4.217, 0.943], [7.896, 0.022, 4.911], [7.891, 1.406, 6.87], [1.939, 2.821, 6.843], [1.965, 4.221, 4.89], [7.907, 5.588, 0.962], [7.894, 6.975, 2.888], [1.94, 8.391, 2.874], [1.947, 9.801, 0.931], [0.015, 5.621, 4.88], [7.891, 6.979, 6.867], [1.97, 8.361, 6.87], [1.966, 9.791, 4.88], [3.935, 11.181, 0.935], [3.979, 1.436, 2.901], [5.945, 2.822, 2.887], [5.966, 4.189, 0.962], [3.977, 11.185, 4.872], [3.982, 1.433, 6.845], [5.975, 2.792, 6.872], [5.95, 4.16, 4.888], [3.965, 5.566, 0.931], [3.978, 7.003, 2.911], [5.973, 8.36, 2.911], [5.967, 9.773, 0.964], [3.942, 5.591, 4.914], [3.979, 7.004, 6.852], [5.943, 8.332, 6.848], [5.951, 9.726, 4.887], [0.014, 11.187, 8.761], [7.891, 1.406, 10.711], [1.968, 2.854, 10.739], [1.946, 4.243, 8.781], [7.894, 0.024, 12.735], [7.888, 1.41, 14.695], [1.949, 2.815, 14.661], [1.967, 4.22, 12.712], [7.9, 5.59, 8.786], [7.892, 6.976, 10.709], [1.937, 8.39, 10.704], [1.944, 9.816, 8.778], [0.013, 5.625, 12.703], [7.89, 6.993, 14.688], [1.98, 8.364, 14.699], [1.967, 9.79, 12.708], [3.94, 11.159, 8.792], [3.981, 1.439, 10.736], [5.947, 2.82, 10.702], [5.97, 4.189, 8.78], [3.977, 11.184, 12.704], [3.984, 1.407, 14.695], [5.963, 2.796, 14.687], [5.949, 4.159, 12.701], [3.972, 5.561, 8.764], [3.98, 7.007, 10.739], [5.975, 8.358, 10.738], [5.97, 9.761, 8.785], [3.945, 5.592, 12.742], [3.982, 6.988, 14.7], [5.935, 8.357, 14.695], [5.949, 9.725, 12.712], [-0.006, 11.178, 16.585], [-0.002, 1.415, 18.476], [1.978, 2.785, 18.474], [1.975, 4.238, 16.602], [0.001, 11.182, 20.372], [-0.0, 1.415, 22.267], [1.978, 2.788, 22.269], [1.979, 4.209, 20.372], [-0.001, 11.181, 24.161], [-0.001, 1.414, 26.056], [1.979, 2.785, 26.057], [1.978, 4.213, 24.164], [0.001, 11.179, 27.948], [0.002, 1.411, 29.841], [1.968, 2.792, 29.848], [1.977, 4.211, 27.95], [-0.006, 5.586, 16.589], [-0.002, 7.014, 18.48], [1.977, 8.382, 18.487], [1.975, 9.823, 16.611], [0.0, 5.583, 20.371], [-0.0, 7.009, 22.267], [1.978, 8.382, 22.271], [1.979, 9.808, 20.379], [-0.0, 5.586, 24.165], [-0.001, 7.013, 26.06], [1.979, 8.384, 26.057], [1.978, 9.808, 24.163], [0.002, 5.579, 27.95], [0.0, 6.997, 29.846], [1.969, 8.379, 29.84], [1.977, 9.809, 27.951], [3.962, 11.158, 16.616], [3.959, 1.414, 18.485], [5.936, 2.784, 18.477], [5.94, 4.212, 16.584], [3.956, 11.183, 20.379], [3.957, 1.415, 22.27], [5.935, 2.788, 22.268], [5.935, 4.212, 20.371], [3.957, 11.18, 24.16], [3.957, 1.412, 26.053], [5.934, 2.787, 26.062], [5.936, 4.212, 24.165], [3.956, 11.185, 27.948], [3.955, 1.441, 29.822], [5.945, 2.783, 29.853], [5.937, 4.214, 27.958], [3.964, 5.579, 16.592], [3.959, 7.013, 18.478], [5.937, 8.382, 18.481], [5.938, 9.796, 16.581], [3.956, 5.585, 20.37], [3.957, 7.009, 22.265], [5.936, 8.383, 22.264], [5.935, 9.811, 20.372], [3.957, 5.585, 24.158], [3.957, 7.009, 26.051], [5.934, 8.385, 26.055], [5.935, 9.807, 24.159], [3.954, 5.583, 27.943], [3.955, 7.026, 29.817], [5.943, 8.359, 29.817], [5.936, 9.812, 27.949]]}, "run_times": ["r²SCAN+rVV10 relaxation of a strained layer in VASP, 2 runs (4 to 32 atoms): 120 to 1,373 s each on 16 vCPUs (AMD EPYC, Intel Xeon).", "r²SCAN and HSE06 levels of a strained layer in VASP, 2 runs (4 to 32 atoms): 34 to 2,281 s each on 16 vCPUs (AMD EPYC, Intel Xeon).", "r²SCAN levels of a strained layer, without and with spin–orbit coupling, in VASP, 2 runs (4 to 32 atoms): 26 to 749 s each on 16 vCPUs (AMD EPYC).", "r²SCAN relaxation of the superlattice in VASP (128 atoms): 1,535 s on 60 vCPUs (AMD EPYC)."]}